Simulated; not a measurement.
{"formula": "AuZr2O2", "space_group": "I4/mmm", "property": "electric field gradients and quadrupole couplings", "method": {"name": "r²SCAN", "program": "dft", "known_error": "These runs use's own PAW data, which differ from the ground state's."}, "notes": ["The gradients are for atoms at rest. Vzz is the tensor's principal value of largest size. A coupling is the size of eQVzz/h, for the isotope's tabulated quadrupole moment Q (Stone, IAEA, INDC(NDS)-0833, 2021).", "Spin–orbit coupling is left out, which can move the gradients at and beside Au. In our tests it moved some heavy elements' by next to nothing, and Bi's in Bi₂Se₃ by over half."], "caution": "Some of these results are doubtful; see the notes after them.", "values": {"sites": {"Au": {"Vzz_1e21_V_per_m2": 43.3, "asymmetry": 0.0, "Vzz_axis": "along c", "isotope": "197Au", "quadrupole_coupling_size_MHz": 573, "highest_NQR_line_MHz": 286}, "Zr": {"Vzz_1e21_V_per_m2": -3.19, "asymmetry": 0.0, "isotope": "91Zr", "quadrupole_coupling_size_MHz": 13.6, "highest_NQR_line_MHz": 4.07}, "O": {"Vzz_1e21_V_per_m2": 0.69, "asymmetry": 0.0, "isotope": "17O", "quadrupole_coupling_size_MHz": 0.426, "highest_NQR_line_MHz": 0.128}}}, "structure": {"cell": {"a": 3.752, "c": 10.575}, "sites": [["Au", "2a", 0, 0, 0], ["Zr", "4e", 0, 0, 0.3519], ["O", "4d", 0, 0.5, 0.25]], "relaxed_in": "r²SCAN", "starting_structure": "a calculated one from the Alexandria database"}, "ground_state": {"method": "r²SCAN", "program": "dft", "energy_above_hull_meV_per_atom": 117, "magnetic_order": "none"}, "notes_on_the_results": {"notes": ["By Löwdin's projections in the DFT code, Au's d orbitals hold 9.65 electrons, and dxy + dx²−y² − (dxz + dyz)/2 − dz² is −0.05, with z along the axis of Vzz. These counts move charge from anions to cations, so they compare only between sites with like neighbours, and to about 0.03 electron. A positive imbalance makes Vzz more positive, but uneven p orbitals, which aren't counted, often outweigh it.", "The gradient at Au is less sure than the known error says. Those of linear gold(I) were 11 to 38% too small, and those of square-planar gold(III) up to 1.9 mm/s off, most of all where the measured one is near zero.", "At Zr and O, a coarser mesh of k-points may change the gradient by up to a quarter, or by 0.04 × 10²¹ V/m² where it is small."]}, "run_times": {"this_property": ["r²SCAN single point with electric field gradients (5 atoms, 6,561 k-points): 36 s on 4 vCPUs (Intel Xeon).", "r²SCAN single point with electric field gradients on a coarser k-mesh as a check (5 atoms, 2,700 k-points): 19 s on 4 vCPUs (Intel Xeon).", "r²SCAN single point (5 atoms, 1,200 k-points): 9 s on 4 vCPUs (AMD EPYC).", "Together these used 4.3 vCPU-minutes."]}}